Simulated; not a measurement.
{"formula": "ZnSO4·4H2O", "space_group": "P2_1/c", "property": "refractive index and optical absorption", "method": {"name": "r²SCAN+rVV10 by independent particles, moved to HSE06's gap, without excitons, local fields, phonons or spin–orbit coupling", "program": "dft", "known_error": "In our tests on three crystals of molecules or rare-gas atoms the refractive index was 6 to 9% too high, partly because their relaxed cells are denser than the measured ones."}, "notes": ["The onsets rest on HSE06's gap, which is too narrow in such crystals, and leave out excitons, which lower a real edge and so take back much of that error, or reverse it. In our two tests, that gap lay 0.3 and 0.4 eV above the measured edge of absorption.", "The remaining notes are on the crystal's structure and ground state.", "In a crystal of molecules, the gap in r²SCAN+rVV10 was typically 35 to 45% narrower than by G₀W₀ in our tests."], "structure": {"cell": {"a": 5.807, "b": 13.381, "c": 9.78, "beta": 126.98}, "sites": [["Zn", "4e", 0.1508, 0.1032, 0.2215], ["H", "4e", 0.033, 0.7371, 0.7136], ["H", "4e", 0.1042, 0.087, 0.4757], ["H", "4e", 0.1328, 0.5176, 0.1742], ["H", "4e", 0.1391, 0.1928, 0.7222], ["H", "4e", 0.3382, 0.683, 0.0421], ["H", "4e", 0.359, 0.0838, 0.0448], ["H", "4e", 0.3622, 0.5957, 0.9427], ["H", "4e", 0.4869, 0.1804, 0.1589], ["S", "4e", 0.3718, 0.6094, 0.6759], ["O", "4e", 0.0191, 0.5783, 0.1484], ["O", "4e", 0.0285, 0.2493, 0.2149], ["O", "4e", 0.2369, 0.5519, 0.7413], ["O", "4e", 0.264, 0.5713, 0.5045], ["O", "4e", 0.3122, 0.1409, 0.0852], ["O", "4e", 0.3068, 0.716, 0.6712], ["O", "4e", 0.3095, 0.0942, 0.7066], ["O", "4e", 0.4323, 0.6196, 0.0565]], "relaxed_in": "r²SCAN+rVV10", "starting_structure": "a measured one from the Crystallography Open Database"}, "values": {"refractive_index_at_long_wavelengths": 1.55, "electronic_permittivity": 2.4, "refractive_index_at_589_nm": 1.56, "refractive_index_at_589_nm_by_polarisation": {"nearly perpendicular to the bc plane": 1.55, "at 7° from c": 1.56, "along b": 1.57}, "birefringence_at_long_wavelengths": 0.018, "birefringence_at_589_nm": 0.018, "abbe_number": 85, "onset_of_direct_absorption_at_1_per_μm_eV": 7.75, "onset_above_band_gap_eV": 0.83, "onset_of_direct_absorption_at_10_per_μm_eV": 8.96, "direct_absorption_at_589_nm_per_μm": 0, "efficiency_of_an_ideal_solar_cell_0.5_μm_thick_by_direct_absorption_percent": 0.0}, "ground_state": {"method": "r²SCAN+rVV10", "program": "dft", "energy_above_hull_meV_per_atom": 0, "magnetic_order": "none"}, "notes_on_the_results": {"notes": ["Every transition is moved up by 1.44 eV, which makes the least direct gap 6.94 eV, as in HSE06. The band gap in HSE06 is 6.92 eV, and without phonons nothing is absorbed between the two.", "The transition across r²SCAN+rVV10's least direct gap, at Γ, is weak: its Kane energy 2|p|²/m is 0.03 eV, as a mean over polarisations. That is summed over the 2 transitions within about 0.03 eV of the lowest. The first transition at that point whose mean Kane energy is 1 eV or more lies 1.56 eV higher.", "Direct absorption that is under 1 per μm, but can still matter in a thick piece, begins at the least direct gap of 6.94 eV.", "Some polarisation reaches 1 per μm at 7.58 eV, and at 7.93 eV all of them do, a spread of 0.35 eV. The first polarisation lies at 12° from a and the last nearly perpendicular to the ab plane, 82° apart.", "Up to 14 eV, the mean ε₂, smoothed by 0.1 eV, has a peak of 2.7 at 11.2 eV."]}, "run_times": {"this_property": ["HSE06 single point with band energies (72 atoms, 12 k-points, bands at 7 k-points): 37 s on 32 vCPUs (Intel Xeon).", "r²SCAN+rVV10 single point with independent-particle optics (72 atoms, 36 k-points, 18-point k-mesh for the optics, 315 bands, k·p interpolation between the k-points): 79 s on 16 vCPUs (Intel Xeon).", "r²SCAN+rVV10 single point with independent-particle optics (72 atoms, 36 k-points, 1 k-point for the optics, 118 empty bands): 49 s on 16 vCPUs (Intel Xeon).", "Together these used 54 vCPU-minutes."]}}